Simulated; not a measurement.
{"formula": "Li2CuSb", "space_group": "F-43m", "property": "spin–orbit splittings at the band edges", "method": {"name": "r²SCAN with spin–orbit coupling", "program": "dft", "known_error": "In our tests on 11 semiconductors with no atom heavier than tellurium, r²SCAN's split-off energies were typically 5% under the measured ones (in Carrier and Wei, arXiv:cond-mat/0403409), while its gaps are usually too narrow, and its spin splittings have had only one test against measurement (Sakano et al., arXiv:1205.3005)."}, "notes": ["The bands, and so the gap, were made self-consistent with spin–orbit coupling, with no atom moved.", "The remaining notes are on the crystal's structure and ground state.", "A real form can lie above another if it is made at high pressure or temperature. DFT can also misrank two forms, as r²SCAN puts rutile above anatase, and hcp Co above bcc.", "With spin–orbit coupling a gap in r²SCAN is usually too narrow, so it needn't be nearer the real one than the gap without."], "caution": "The crystal's structure or ground state is in some doubt; see the notes after the results.", "values": {"r²SCAN_gap_without_the_coupling_eV": 0.76, "r²SCAN_gap_with_the_coupling_eV": 0.59, "valence_top_at": "Γ", "conduction_bottom_at": "X", "valence_split_off_energy_eV": 0.5, "valence_spin_splitting_meV": 1, "conduction_spin_splitting_meV": 0, "conduction_spin_splitting_coefficient_α_eV_Å": "under 0.05"}, "structure": {"cell": {"a": 6.297}, "sites": [["Li", "4a", 0, 0, 0], ["Li", "4c", 0.25, 0.25, 0.25], ["Cu", "4b", 0.5, 0.5, 0.5], ["Sb", "4d", 0.75, 0.75, 0.75]], "relaxed_in": "r²SCAN", "starting_structure": "a calculated one from the Materials Project"}, "ground_state": {"method": "r²SCAN", "program": "dft", "energy_above_hull_meV_per_atom": 33, "magnetic_order": "none"}, "notes_on_the_results": {"notes": ["Without the coupling, the valence edge at Γ is a threefold level. With it, the edge there is fourfold, counting spins, and a twofold level lies 501 meV lower, which is the split-off energy.", "Without the coupling, the conduction edge isn't a threefold level that lies clear of the other bands, so it gets no split-off energy.", "Spins at the valence edge: the band's two branches lie within 1 meV of each other. At Γ the level is fourfold, or nearly, so no one Rashba coefficient describes it. In the directions that were tried, a step of 0.004 Å⁻¹ parts the two levels nearest the gap as an α of up to 0.06 eV Å would, which doesn't count.", "Spins at the conduction edge: the band's two branches lie within 1 meV of each other. Near X they have no splitting that is linear in k, or one with a coefficient under 0.05 eV Å.", "The remaining notes are on the crystal's structure and ground state.", "Another structure of this formula, one built by analogy with a form of Li₂CuAs, in space group P6_3/mmc, lies 7 meV per atom below the crystal.", "Without spin–orbit coupling, a narrow gap in r²SCAN of a compound of Sb, Te, Hg or Tl can be too wide as well as too narrow."]}, "run_times": {"this_property": ["r²SCAN+SOC single point with band energies (4 atoms, 6×6×6 k-mesh, with a search for the band edges): 15 s on 4 vCPUs (AMD EPYC)."]}}